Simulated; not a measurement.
{"formula": "GeWO4", "space_group": "C2/c", "property": "effective masses", "method": {"name": "r²SCAN+U without spin–orbit coupling or phonons, as the bare bands' conductivity masses, averaged over each edge's carriers at 300 K", "program": "The DFT code and BoltzTraP2 26.3.1", "known_error": "We have no test on the edges of a gap that may lie between d levels, whose masses depend strongly on the functional and the U."}, "notes": ["A carrier's mass is the harmonic mean over directions.", "The distance to the next band is the least at one k-point, among the states within 0.1 eV of the edge.", "Spin–orbit coupling on its heavy atoms can change the masses markedly.", "Coordinates of k are in the reciprocal axes of the conventional cell.", "The remaining notes are on the crystal's structure and ground state.", "In our tests on oxides, the gap in r²SCAN with a U missed measured ones by 0.5 eV on average, and was about as often too wide as too narrow."], "caution": "Some of these results are doubtful; see the notes after them.", "values": {"electron_mass_mₑ": 1.8, "electron_masses_by_direction_mₑ": {"along b": 1.1, "at 24° from the normal to the ab plane": 1.9, "at 4° from [10−1]": 3.2}, "electron_density_of_states_mass_mₑ": 6.3, "effective_density_of_conduction_states_at_300_K_per_cm3": 4e+20, "conduction_bottom_at": "near k = (0.25, 0.42, −0.04)", "distance_to_the_next_conduction_band_eV": 0.28, "hole_mass_mₑ": 0.78, "hole_masses_by_direction_mₑ": {"at 18° from the normal to the bc plane": 0.5, "at 18° from c": 0.81, "along b": 1.7}, "hole_density_of_states_mass_mₑ": 1.1, "effective_density_of_valence_states_at_300_K_per_cm3": 2.9e+19, "valence_top_at": "zone-boundary point k = (1, 0, 0)", "distance_to_the_next_valence_band_eV": 0.75}, "structure": {"cell": {"a": 11.305, "b": 5.8, "c": 5.032, "beta": 112.15}, "sites": [["Ge", "4c", 0.25, 0.25, 0], ["W", "4e", 0, 0.1855, 0.25], ["O", "8f", 0.0994, 0.0929, 0.6368], ["O", "8f", 0.1183, 0.3739, 0.2176]], "relaxed_in": "r²SCAN+U (U = 3 eV on W)", "starting_structure": "a calculated one from the Open Quantum Materials Database"}, "ground_state": {"method": "r²SCAN+U", "program": "dft", "energy_above_hull_meV_per_atom": 239, "magnetic_order": "none"}, "notes_on_the_results": {"notes": ["HSE06 puts the conduction bottom near k = (0, 0.4, 0), so the electrons' masses may differ from these.", "The remaining notes are on the crystal's structure and ground state.", "Another structure of this formula, one from the Materials Project in space group Pnna, lies 159 meV per atom below the crystal."]}, "run_times": {"this_property": ["r²SCAN+U single point with band energies, 5 runs (12 atoms, 256 k-points): from 11 s (bands at 112 k-points) to 15 s (bands at 320 k-points) on 16 vCPUs (AMD EPYC), summing to 65 s.", "r²SCAN+U single point with band energies (12 atoms, 256 k-points, bands at 1 k-point): 14 s on 4 vCPUs (AMD EPYC).", "BoltzTraP2, band interpolation and Boltzmann transport (12 atoms, 3 bands, 621 irreducible k-points): 8 s on 4 vCPUs (Intel Xeon).", "Together these used 19 vCPU-minutes."]}}